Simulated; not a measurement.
{"material": "amorphous Si₅₂C₄₈ at 2.292 g/cm³", "family": "covalent amorphous films", "design": {"base": "C", "second": "Si", "second_percent": 52, "third": null, "third_percent": 0, "fourth": null, "fourth_percent": 0, "packing": 89}, "nominal_atomic_percent": {"C": 48.0, "Si": 52.0}, "method": "One cell of this glass, which learned potentials quenched from the melt and DFT then relaxed. One cell's values scatter about the glass's. Springs hindered gas molecules from forming while it was hot, and where there is Si they also hinder any O from bonding to C or H. The density is an input. So fast a quench leaves far more dangling bonds than a real film has, and the composition may really crystallise or unmix. VASP then calculated the cells in r²SCAN+rVV10 at one k-point, without spin. A cell counts as relaxed if no force is over 0.15 eV/Å. A learned potential proposes how the ions follow a strain or a field, and directions in which it slides are pinned. That can leave one cell's modulus a fifth too high. The moduli are Voigt's averages, an upper bound. Neighbours are counted within 0.4 Å of the sum of their covalent radii but not across four-membered rings, and their means are over the atoms other than hydrogen. The mean bond length averages each kind of bond's median, and leaves out bonds to hydrogen. The formation energy is from the elements' crystals and molecules, whose runs had their own cutoff and k-meshes, with no correction. The electrons' responses are plain r²SCAN's. The spectrum is of independent electrons on a finer mesh, with the empty bands raised by HSE06's shift. The index is at 633 nm, from ε∞ in a finite field, with that spectrum's dispersion. A defect's absorption can pull a cell's index below √ε∞.", "check_against_measurements": {"summary": "Against measurements on deposited films, at their measured densities, this method's mean error, and its root-mean-square error in a change, were: Young's modulus 15% high and 31% (9 cases, and 4 with no value); index 31% high and 76% (10 cases, and 7 with no value); dielectric constant κ 4% low and 23% (13 cases, and 1 with no value). Over amorphous materials of all sorts, they were 1% high and 2% for 50 bond lengths, and 1% high and 13% for 53 coordination numbers. The index did no better than predicting no change. No formation energy or thermal conductivity was compared.", "properties": {"Young's modulus": {"bar": "missed, with an error in a change of 31%, against a bar of 22% and 143% for predicting no change", "least_change_taken_as_resolved": "37%"}, "dielectric constant κ": {"bar": "missed, with an error in a change of 23%, against a bar of 15% and 40% for predicting no change", "least_change_taken_as_resolved": "27%"}, "mean bond length": {"bar": "missed, with an error in a change of 2.7% among films, against a bar of 2% and 22% for predicting no change", "least_change_taken_as_resolved": "4%"}, "mean coordination number": {"bar": "missed, with an error in a change of 13% (15% among films), against a bar of 10% and 69% for predicting no change", "least_change_taken_as_resolved": "17%"}}, "failed": {"refractive index": "an error in a change of 76%, against a bar of 3.5% and 18% for predicting no change"}}, "atoms_in_the_cell": {"C": 48, "Si": 52}, "density_g_per_cm3": 2.292, "youngs_modulus_gpa": 188.28, "mean_coordination": 3.8, "mean_bond_length_angstrom": 1.952, "formation_energy_ev_per_atom": 0.361, "pressure_gpa": -9.028, "static_dielectric_constant": 14.385, "refractive_index": 2.929, "bulk_modulus_gpa": 87.739, "shear_modulus_gpa": 82.409, "electronic_dielectric_constant": 9.458, "hse06_gap_between_levels_at_gamma_ev": 0.762, "failures": [], "structure_from_the_learned_potential": {"cubic_cell_side_angstrom": 11.385, "positions_angstrom": {"C": [[9.077, 5.53, 3.239], [10.754, 3.378, 4.329], [1.532, 10.602, 7.491], [4.354, 0.606, 10.316], [4.229, 8.998, 0.007], [10.812, 8.452, 6.817], [1.309, 6.093, 7.237], [6.961, 5.691, 7.592], [2.157, 3.088, 5.67], [1.909, 2.449, 0.251], [8.758, 4.118, 9.326], [2.038, 7.674, 1.481], [6.915, 7.715, 0.252], [0.439, 8.058, 9.691], [3.534, 5.597, 3.781], [3.694, 7.997, 5.695], [7.81, 5.273, 0.454], [9.747, 10.641, 8.722], [0.942, 9.984, 0.397], [3.954, 9.362, 5.719], [4.71, 6.009, 1.071], [9.61, 5.688, 6.535], [4.296, 5.785, 7.762], [2.795, 0.032, 1.658], [2.388, 3.405, 8.503], [11.114, 2.061, 10.01], [4.16, 0.821, 7.28], [8.13, 3.085, 5.797], [1.293, 10.78, 10.474], [11.034, 3.28, 7.238], [4.897, 8.54, 3.052], [7.1, 1.366, 8.63], [10.271, 3.568, 1.047], [5.183, 3.405, 5.652], [3.699, 3.056, 2.819], [2.848, 6.168, 10.127], [3.19, 8.686, 8.422], [1.564, 5.064, 1.549], [6.747, 10.031, 9.75], [0.253, 4.804, 10.018], [6.377, 4.363, 3.079], [5.341, 3.42, 8.956], [1.17, 0.667, 7.788], [10.635, 0.035, 5.625], [0.314, 6.762, 4.145], [10.47, 6.937, 0.951], [8.825, 7.404, 9.452], [4.779, 0.439, 4.161]], "Si": [[4.71, 4.733, 2.5], [1.359, 4.175, 7.047], [2.849, 6.175, 0.608], [8.671, 5.752, 8.356], [0.78, 11.332, 1.79], [7.499, 1.551, 6.685], [3.586, 3.819, 4.661], [1.608, 9.453, 9.069], [4.679, 10.002, 4.172], [7.656, 5.191, 2.271], [2.058, 3.297, 1.953], [10.233, 8.604, 8.629], [10.414, 6.648, 2.892], [3.055, 7.078, 7.183], [8.71, 6.915, 0.049], [11.381, 2.028, 0.517], [0.324, 9.913, 6.19], [7.124, 8.273, 9.874], [10.456, 3.524, 9.054], [3.736, 4.629, 9.095], [7.824, 5.694, 5.964], [1.105, 6.31, 9.217], [9.324, 0.045, 6.901], [6.783, 3.888, 4.784], [3.419, 10.299, 7.235], [9.848, 3.845, 5.893], [3.903, 7.817, 9.869], [1.336, 3.21, 10.036], [5.152, 10.427, 10.53], [5.507, 4.435, 7.285], [11.328, 5.124, 0.495], [7.204, 3.016, 9.497], [6.164, 5.964, 11.18], [0.955, 2.514, 4.192], [5.252, 1.373, 5.781], [2.681, 9.45, 1.11], [7.94, 11.171, 9.174], [3.882, 1.159, 2.812], [2.585, 1.902, 7.338], [2.728, 0.728, 11.225], [11.183, 6.804, 6.088], [5.299, 7.954, 1.279], [5.78, 6.596, 8.795], [1.744, 6.379, 3.003], [0.053, 0.394, 9.345], [10.001, 3.994, 2.883], [8.622, 3.738, 11.254], [0.449, 8.159, 0.282], [0.518, 0.039, 4.249], [11.159, 1.447, 6.848], [4.21, 7.243, 4.151], [5.115, 1.477, 8.867]]}}, "structure_relaxed_by_dft": {"cubic_cell_side_angstrom": 11.385, "positions_angstrom": {"C": [[9.098, 5.493, 3.25], [10.716, 3.286, 4.366], [1.514, 10.609, 7.493], [4.354, 0.612, 10.326], [4.267, 8.986, 11.373], [10.784, 8.474, 6.803], [1.307, 6.094, 7.234], [6.973, 5.724, 7.633], [2.133, 3.08, 5.658], [1.89, 2.43, 0.271], [8.76, 4.134, 9.353], [2.045, 7.677, 1.476], [6.949, 7.715, 0.294], [0.442, 8.05, 9.699], [3.528, 5.603, 3.762], [3.701, 7.997, 5.706], [7.814, 5.264, 0.458], [9.786, 10.661, 8.731], [0.955, 9.976, 0.399], [3.952, 9.351, 5.725], [4.717, 6.019, 1.052], [9.599, 5.715, 6.547], [4.309, 5.779, 7.757], [2.8, 0.024, 1.66], [2.389, 3.403, 8.503], [11.11, 2.064, 10.005], [4.143, 0.812, 7.271], [8.077, 3.175, 5.866], [1.305, 10.783, 10.472], [11.018, 3.294, 7.261], [4.915, 8.531, 3.043], [7.08, 1.364, 8.617], [10.263, 3.542, 1.063], [5.164, 3.415, 5.647], [3.705, 3.055, 2.817], [2.891, 6.17, 10.101], [3.197, 8.692, 8.404], [1.569, 5.067, 1.538], [6.76, 10.04, 9.723], [0.265, 4.807, 10.025], [6.376, 4.381, 3.063], [5.345, 3.414, 8.953], [1.158, 0.68, 7.816], [10.673, 0.084, 5.63], [0.333, 6.794, 4.141], [10.471, 6.921, 0.956], [8.802, 7.407, 9.475], [4.794, 0.434, 4.142]], "Si": [[4.701, 4.724, 2.481], [1.34, 4.172, 7.044], [2.858, 6.171, 0.595], [8.693, 5.762, 8.377], [0.771, 11.305, 1.793], [7.492, 1.586, 6.689], [3.573, 3.82, 4.671], [1.598, 9.461, 9.072], [4.663, 10.004, 4.131], [7.674, 5.183, 2.264], [2.037, 3.291, 1.978], [10.242, 8.632, 8.61], [10.411, 6.64, 2.906], [3.034, 7.067, 7.193], [8.723, 6.892, 0.074], [11.364, 2.0, 0.508], [0.321, 9.935, 6.18], [7.176, 8.328, 9.952], [10.451, 3.527, 9.057], [3.726, 4.621, 9.079], [7.8, 5.734, 5.963], [1.107, 6.312, 9.205], [9.287, 0.032, 6.842], [6.764, 3.947, 4.791], [3.386, 10.312, 7.244], [9.831, 3.867, 5.921], [3.917, 7.852, 9.846], [1.333, 3.197, 10.042], [5.168, 10.441, 10.515], [5.53, 4.418, 7.273], [11.326, 5.106, 0.498], [7.218, 3.001, 9.493], [6.182, 5.953, 11.193], [0.958, 2.472, 4.162], [5.247, 1.394, 5.773], [2.694, 9.445, 1.098], [7.957, 11.171, 9.089], [3.89, 1.168, 2.788], [2.565, 1.894, 7.341], [2.712, 0.712, 11.225], [11.177, 6.821, 6.093], [5.321, 7.939, 1.29], [5.775, 6.513, 8.823], [1.742, 6.391, 2.964], [0.051, 0.387, 9.346], [10.015, 3.952, 2.919], [8.62, 3.718, 11.25], [0.452, 8.146, 0.289], [0.546, 11.363, 4.23], [11.12, 1.455, 6.866], [4.234, 7.238, 4.14], [5.106, 1.479, 8.85]]}}, "run_times": ["melt and quenches on learned NEPs in LAMMPS, and an anneal on PET-MAD-S 1.6, 6 runs (100 atoms): 4,670 to 5,058 s each on 4 vCPUs (AMD EPYC).", "r²SCAN+rVV10 relaxation in VASP, 6 runs (100 atoms): 372 to 2,454 s each on 16 vCPUs (AMD EPYC).", "r²SCAN response to a field in VASP, 4 runs (100 atoms): 767 to 2,257 s each on 16 vCPUs (AMD EPYC, Intel Xeon).", "r²SCAN response to a field in VASP (again, by damped steps, as the Born charges had missed their sum rule), 4 runs (100 atoms): 2,135 to 7,849 s each on 16 vCPUs (AMD EPYC, Intel Xeon).", "r²SCAN+rVV10 force constants in VASP, 4 runs (100 atoms): 570 to 889 s each on 16 vCPUs (AMD EPYC).", "r²SCAN+rVV10 elastic constants in VASP, 6 runs (100 atoms): 506 to 1,333 s each on 16 vCPUs (AMD EPYC, Intel Xeon).", "HSE06 levels in VASP, 4 runs (100 atoms): 82 to 129 s each on 16 vCPUs (AMD EPYC, Intel Xeon).", "r²SCAN optical spectrum in VASP, 4 runs (100 atoms): 282 to 467 s each on 16 vCPUs (AMD EPYC, Intel Xeon)."]}